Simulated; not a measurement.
{"formula": "Sr2PtCuGa4", "space_group": "Amm2", "property": "orbital make-up of the electronic states", "method": {"name": "r²SCAN, with Löwdin's projections of the states", "program": "our DFT code", "known_error": "In our tests on 61 crystals, our DFT code and VASP agreed within 0.05 eV on a centre and 1 point on a share nine times in ten, but another choice of orbitals often changes a share by 10 to 60% of itself, and typically moves a centre by 0.1 eV, or by 0.3 for an early metal's d and 0.7 for a metal's p."}, "notes": ["Our DFT code projects the states on free atoms' orbitals, made orthogonal by Löwdin's method, and our own script averages over energy, so counts and shares are approximate.", "A shell's centre is the mean energy of the middle 80% of its filled states, over all its element's atoms, and its marks are the means around their 10% and 90% points. Its count includes its share of the bonds, so a formally empty shell has one too.", "Energies are from the Fermi level, and states are counted down to −12 eV, or −17 for Ga 4s and Ga 4p. A shell may have gaps between its marks, so its centre is a mean and needn't be a level. Weight in a distant band can pull a mark far out, and the centre too.", "Densities of states are of both spins, and are converged to about 5%, except beside narrow peaks and in dips. Those at the Fermi level are averaged over about 0.1 eV, so beside a steep edge they take in its tail.", "The rest of the states lies in shells that aren't named, such as most elements' outer s, or in no orbital, as between the atoms. Most metals' empty p shells aren't projected on, so their neighbours' counts and shares take in part of that weight.", "The empty d shell of Sr is projected on for the shares, and not for the counts.", "The d shell of Sr is wide enough to take in part of the neighbours' states, so its weight at the Fermi level can be too high.", "These states are calculated without spin–orbit coupling, which would split Pt 5d."], "structure": {"cell": {"a": 7.177, "b": 4.146, "c": 11.438}, "sites": [["Sr", "2a", 0, 0, 0], ["Sr", "2b", 0.5, 0, 0.1059], ["Pt", "2a", 0, 0, 0.275], ["Cu", "2b", 0.5, 0, 0.8302], ["Ga", "4c", 0.1972, 0, 0.7247], ["Ga", "4c", 0.3157, 0, 0.3859]], "relaxed_in": "r²SCAN", "starting_structure": "a calculated one from the Open Quantum Materials Database"}, "values": {"filled_shells": {"Pt 5d": {"electrons_per_atom": 9.1, "centre_eV": -3.69, "lower_mark_eV": -5.3, "upper_mark_eV": -2.0}, "Cu 3d": {"electrons_per_atom": 9.7, "centre_eV": -3.49, "lower_mark_eV": -4.2, "upper_mark_eV": -2.8}, "Ga 4s": {"electrons_per_atom": 1.3, "centre_eV": -6.19, "lower_mark_eV": -9.1, "upper_mark_eV": -1.6}, "Ga 4p": {"electrons_per_atom": 2.5, "centre_eV": -2.76, "lower_mark_eV": -7.0, "upper_mark_eV": -0.4}}, "states_at_the_fermi_level_per_eV_per_atom": 0.42, "mean_states_per_eV_per_atom_in_ranges_from_the_fermi_level": {"−1.5 to 0 eV": 0.46, "−0.3 to 0 eV": 0.44, "0 to 0.3 eV": 0.38, "0 to 1.5 eV": 0.33}, "shares_at_the_fermi_level_percent": {"Ga 4p": 51, "Sr 4d": 25, "Pt 5d": 7, "Ga 4s": 7, "Cu 3d": 3, "the rest": 7}, "states_at_the_fermi_level_per_eV_per_atom_of_its_element": {"Sr 4d": 0.41, "Pt 5d": 0.24, "Cu 3d": 0.1, "Ga 4s": 0.056, "Ga 4p": 0.42}}, "ground_state": {"method": "r²SCAN", "program": "our DFT code", "energy_above_hull_meV_per_atom": 43, "magnetic_order": "none"}, "notes_on_the_results": {"notes": ["Within 1.5 eV of the Fermi level the density of states, per eV and atom and averaged over about 0.1 eV, is highest (0.56) at −1.10 eV. Within 1.5 eV of the Fermi level it is lowest (0.28) at +1.10 eV."]}, "run_times": {"this_property": ["Our DFT code, r²SCAN single point with density of states, 2 runs (8 atoms, 405 k-points, 2,601-point k-mesh for the density of states): 59 to 71 s each on 16 vCPUs (AMD EPYC).", "Of these, the runs added for the analysis of the shells (methods run: r²SCAN) used 16 vCPU-minutes.", "Of these, the runs added for the analysis of the Fermi level (methods run: r²SCAN) used 19 vCPU-minutes.", "A calculation may also rest on runs that weren't added for it."]}}